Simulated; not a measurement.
{"formula": "MgHf4S8", "space_group": "C2/m", "property": "relaxed structure and formation energy", "method": {"name": "r²SCAN", "program": "dft", "known_error": "On compounds other than oxides and halides in our tests, it missed measured formation enthalpies by 0.06 eV per atom and volumes by 1.6% on average. Its competing phases and elements may have used any of our builds. Put on one zero, their energies agreed within 0.13 meV per atom in nine of ten, but about one magnetic run in fifty ended in another state."}, "notes": ["A learned potential took the relaxation's first steps, and DFT finished it. No distortion of lower symmetry was looked for, except any that an order of spins or orbitals brings, so the crystal may be unstable against one.", "The values with spin–orbit coupling rest on a further run, with no atom moved. All the others leave it out.", "The hull is built from a list of measured and predicted phases of these elements, in the same method. Most of those were relaxed by a learned potential and then loosely by DFT, which in a few left the potential's cell as it was.", "In our tests the cohesive energies of 22 transition metals missed by 0.4 eV per atom on average, and a compound carries its elements' errors in proportion.", "The states at the Fermi level are averaged over about 0.1 eV.", "A label such as Hf1 counts that element's sites, in the structure's order.", "The formation energy is relative to hcp Mg, hcp Hf and orthorhombic S₈."], "caution": "Some of these results are doubtful; see the notes after them.", "structure": {"cell": {"a": 12.427, "b": 7.2, "c": 8.743, "beta": 134.63}, "sites": [["Mg", "2a", 0, 0, 0], ["Hf", "4h", 0, 0.2575, 0.5], ["Hf", "4i", 0.2637, 0, 0.5224], ["S", "4i", 0.0275, 0, 0.7297], ["S", "4i", 0.4587, 0, 0.2536], ["S", "8j", 0.2124, 0.2427, 0.2567]], "relaxed_in": "r²SCAN", "before_relaxation": {"source": "a calculated one from the Alexandria database", "space_group": "C2/m", "cell": {"a": 12.434, "b": 7.194, "c": 8.808, "beta": 134.35}, "sites": [["Mg", "2a", 0, 0, 0], ["Hf", "4h", 0, 0.2576, 0.5], ["Hf", "4i", 0.2625, 0, 0.5199], ["S", "4i", 0.0277, 0, 0.7294], ["S", "4i", 0.4597, 0, 0.2555], ["S", "8j", 0.213, 0.2436, 0.2578]]}}, "values": {"formation_energy_eV_per_atom": -1.76, "energy_above_hull_meV_per_atom": 11, "cohesive_energy_eV_per_atom": 5.67, "band_gap_eV": 0.0, "states_at_fermi_level_per_eV_per_atom": 0.33, "unenhanced_sommerfeld_coefficient_mJ_per_K2_per_mol_of_atoms": 0.78, "density_g_per_cm3": 5.93, "volume_Å3_per_atom": 21.41, "magnetic_order": "none", "formation_energy_with_spin_orbit_eV_per_atom": -1.757, "band_gap_with_spin_orbit_eV": 0.0, "states_at_fermi_level_with_spin_orbit_per_eV_per_atom": 0.33, "dimensions_of_bonding": 3, "is_polar": false, "nearest_neighbours_Å": {"Hf–S": 2.5, "Mg–S": 2.6}, "neighbours": {"Mg": "6 S (4 at 2.60 and 2 at 2.61 Å) [MgS₆ octahedron, angles 85 to 95°]", "Hf1": "6 S (2 at 2.53 and 4 at 2.57 Å) [HfS₆ octahedron]", "Hf2": "6 S (1 at 2.50, 2 at 2.54 and 3 at 2.60 Å) [HfS₆ octahedron, angles 84 to 94°]", "S1": "3 Hf (2 at 2.57 and 1 at 2.60 Å) and 1 Mg at 2.61 Å", "S2": "3 Hf (1 at 2.50 and 2 at 2.53 Å)", "S3": "3 Hf (1 at 2.54, 1 at 2.57 and 1 at 2.60 Å) and 1 Mg at 2.60 Å"}, "shortest_distances_of_other_pairs_Å": {"Mg–Hf": 3.25, "Hf–Hf": 3.49}, "lowest_mixture_of_other_formulas": [{"formula": "Hf5S8", "space_group": "R-3m", "share_of_atoms": 0.5, "formation_energy_eV_per_atom": -1.776, "structure_is_by_analogy": true}, {"formula": "HfS2", "space_group": "P-3m1", "share_of_atoms": 0.346, "formation_energy_eV_per_atom": -1.804, "structure_is_from": "the Materials Project"}, {"formula": "MgS", "space_group": "Fm-3m", "share_of_atoms": 0.154, "formation_energy_eV_per_atom": -1.677, "structure_is_from": "the Materials Project"}], "energy_above_that_mixture_meV_per_atom": 11}, "notes_on_the_results": {"notes": ["Through its 6 S, Mg shares faces with 2 Hf, and corners with 12 Hf. Through its 6 S, Hf1 shares edges with 6 Hf, and corners with 4 Mg. Through its 6 S, Hf2 shares a face with 1 Mg, edges with 6 Hf, and corners with 2 Mg.", "Learned potentials relaxed some other structures of this formula and put them higher, and DFT didn't calculate them, so one may still be lower. The nearest is in space group R-3m, and is estimated to lie about 5 meV per atom higher.", "The relaxed crystal is itself among the listed phases, one from Alexandria.", "No lower state came from starting with parallel or opposed spins."]}, "run_times": {"relaxation_and_ground_state": ["The learned potential PET-MAD, first guess at the structure, which DFT may not use (13 atoms): 12 s on 4 vCPUs (AMD EPYC).", "r²SCAN single point, 4 runs (13 atoms): from 18 s (5×5×5 k-mesh, light settings) to 21 s (32 k-points, spin-polarised) on 4 vCPUs (AMD EPYC), summing to 76 s.", "r²SCAN single point, 9 runs: from 11 s (13 atoms, 5×5×5 k-mesh, spin-polarised, light settings) to 20 s (26 atoms, 64 k-points, spin-polarised, light settings) on 16 vCPUs, summing to 2.3 min.", "r²SCAN relaxation (13 atoms, 135 k-points, 4 steps): 15 s on 16 vCPUs (AMD EPYC).", "r²SCAN single point with band energies (13 atoms, 180 k-points, bands at 239 k-points): 30 s on 16 vCPUs (AMD EPYC).", "r²SCAN single point with density of states (13 atoms, 4×4×4 k-mesh, 8×8×8 k-mesh for the density of states): 14 s on 16 vCPUs (AMD EPYC).", "r²SCAN+SOC single point with density of states (13 atoms, 4×4×4 k-mesh, 8×8×8 k-mesh for the density of states): 48 s on 16 vCPUs (AMD EPYC).", "Together these used 71 vCPU-minutes."]}}